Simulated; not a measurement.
{"formula": "BaBe2VF8", "space_group": "R-3", "property": "band gap", "method": {"name": "HSE06, without phonons or spin–orbit coupling", "program": "dft", "known_error": "In our tests on 44 magnetic insulators of 3d metals, HSE06 missed the measured gap, mostly an edge of absorption, by 0.7 eV on average, and was usually too wide."}, "notes": ["Excitations within a partly filled d shell can absorb light far below this gap.", "Coordinates of k are in the reciprocal axes of the conventional cell.", "The remaining notes are on the crystal's structure and ground state.", "r²SCAN+U can choose the wrong magnetic order, or give one to a crystal that really has none."], "caution": "The crystal's structure or ground state is in some doubt; see the notes after the results.", "structure": {"cell": {"a": 4.87, "c": 21.319}, "sites": [["Ba", "3a", 0, 0, 0], ["Be", "6c", 0, 0, 0.2456], ["V", "3b", 0, 0, 0.5], ["F", "6c", 0, 0, 0.3186], ["F", "18f", 0.006, 0.307, 0.2254]], "relaxed_in": "r²SCAN+U (U = 1 eV on V)", "starting_structure": "a calculated one from the Alexandria database"}, "values": {"band_gap_eV": 4.71, "gap_type": "direct", "valence_top_at": "Γ", "conduction_bottom_at": "Γ", "least_direct_gap_eV": 4.71, "sizes_of_the_largest_moments_within_atomic_spheres_μB": {"V": 2.31}}, "ground_state": {"method": "r²SCAN+U", "program": "dft", "energy_above_hull_meV_per_atom": 9, "band_gap_eV": 3.71, "magnetic_order": "ferromagnetic", "kind_of_order_is_decided_in_this_method": false}, "notes_on_the_results": {"notes": ["Both edges belong to the majority spin.", "The valence bands are as high at the zone-boundary point k = (0, 0, 1.5), to within 0.01 eV.", "The remaining notes are on the crystal's structure and ground state.", "The magnetic order is undecided, since the lowest states are too close to rank with confidence.", "The gap depends on the order: in r²SCAN+U and on the same k-points, another state, with opposed spins and no net moment, has a gap that is 0.16 eV wider."]}, "run_times": {"this_property": ["HSE06 single point (12 atoms, 32 k-points, spin-polarised): 19 s on 16 vCPUs (Intel Xeon)."]}}